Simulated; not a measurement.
{"formula": "Zr2AtBr5", "space_group": "Amm2", "property": "spin–orbit splittings at the band edges", "method": {"name": "r²SCAN with spin–orbit coupling", "program": "dft", "known_error": "In our tests on 11 semiconductors with no atom heavier than tellurium, r²SCAN's split-off energies were typically 5% under the measured ones (in Carrier and Wei, arXiv:cond-mat/0403409), while its gaps are usually too narrow, and its spin splittings have had only one test against measurement (Sakano et al., arXiv:1205.3005)."}, "notes": ["The bands, and so the gap, were made self-consistent with spin–orbit coupling, with no atom moved.", "Coordinates of k are in the reciprocal axes of the conventional cell.", "The remaining notes are on the crystal's structure and ground state.", "Nearly all the compounds of At from which the hull is built are copies of like elements' compounds, so a missing competing phase is likelier than usual.", "Spin–orbit coupling, left out unless a result names it, is strong in At. In our r²SCAN tests it raised four astatides' formation energies by 0.2 eV per At atom, lowered KAtF₄'s by as much, and narrowed the astatides' gaps by up to 0.9 eV."], "caution": "Some of these results are doubtful; see the notes after them.", "values": {"r²SCAN_gap_without_the_coupling_eV": 0.26, "r²SCAN_gap_with_the_coupling_eV": 0.25, "valence_top_at": "near k = (0.49, 0.5, 0.5)", "conduction_bottom_at": "near k = (0.01, 0.5, 0.5)", "valence_spin_splitting_meV": 5, "valence_spin_splitting_coefficient_α_eV_Å": 0.5, "conduction_spin_splitting_meV": 1, "conduction_spin_splitting_coefficient_α_eV_Å": "under 0.05"}, "structure": {"cell": {"a": 6.309, "b": 11.714, "c": 7.123}, "sites": [["Zr", "4c", 0.2629, 0, 0], ["At", "2a", 0, 0, 0.3512], ["Br", "2b", 0.5, 0, 0.6854], ["Br", "4d", 0, 0.1585, 0.8453], ["Br", "4e", 0.5, 0.168, 0.1443]], "relaxed_in": "r²SCAN+rVV10", "starting_structure": "a guess, made by putting other elements into another crystal's structure, with its cell estimated from like compounds, by learned potentials and a fit to DFT's volumes"}, "ground_state": {"method": "r²SCAN+rVV10", "program": "dft", "energy_above_hull_meV_per_atom": 7, "magnetic_order": "none"}, "notes_on_the_results": {"notes": ["r²SCAN's gap with the coupling, 0.25 eV, is well under HSE06's with spin–orbit coupling, 0.79, which can make the spin splittings many times too large.", "Without the coupling, neither edge is a threefold level that lies clear of the other bands, so no split-off energy is given.", "Spins at the valence edge: the band's two branches lie 5.2 meV apart. The edge lies 0.005 Å⁻¹ from the zone-boundary point k = (0.5, 0.5, 0.5), where time reversal makes them meet, and 1.4 meV higher than the band there. Near that point they part by 2αk, with a linear coefficient α of 0.50 eV Å along [1 0 0] and next to nothing across it. The spins keep mostly to one axis, along [0 3 −2]. Their component along it makes up 100% of their squared length, with each direction of k weighted by its splitting squared. The points that are equivalent to it, or nearly, have other axes, and over them all the share is 85%. Rashba's pattern makes up 49% of the spins' squared length, with the same weights.", "Spins at the conduction edge: the band's two branches lie within 1 meV of each other. Near the zone-boundary point k = (0, 0.5, 0.5) they have no splitting that is linear in k, or one with a coefficient under 0.05 eV Å. The fit gives about 0.026, which is too small to be resolved here.", "The remaining notes are on the crystal's structure and ground state.", "In r²SCAN+rVV10, a gap as narrow as this crystal's is often half the real one, or less."]}, "run_times": {"this_property": ["r²SCAN single point, 2 runs (8 atoms): 5 s (36 k-points) and 11 s (160 k-points) on 4 vCPUs (AMD EPYC).", "r²SCAN single point with band energies (8 atoms, 96 k-points, bands at 101 k-points): 13 s on 16 vCPUs (Intel Xeon).", "r²SCAN single point with band energies (8 atoms, 96 k-points, bands at 40 k-points): 17 s on 4 vCPUs (AMD EPYC).", "r²SCAN+SOC single point with band energies (8 atoms, 72 k-points, with a search for the band edges over many further k-points): 4.0 min on 16 vCPUs (Intel Xeon).", "Together these used 70 vCPU-minutes."]}}